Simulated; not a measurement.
{"material": "amorphous HfO₂", "defect": "Nb in place of Hf", "method": "These results are calculated by density functional theory, in the hybrid HSE06 unless a key names another functional. The film is modelled by 6 periodic cells, with no surface, which were chosen from 12 for a low energy and a wide gap. First the learned potential PET-MAD-S 1.6 quenched them from the melt at about 70 K/ps, with springs to keep hot anions from pairing. r²SCAN then aged each by keeping whichever of over 100 local disturbances lowered it, and r²SCAN+rVV10 relaxed it to zero stress. Plain r²SCAN then relaxed its atoms once more. Each site is a random Hf atom of a cell. The film only relaxes about the defect, and isn't melted or annealed with it, so an impurity that was there during growth may be bonded otherwise. Our plane-wave PAW DFT code relaxed each charge at fixed volume and spin, first in r²SCAN (500 eV) from distorted starts and from the neighbouring charges' structures, and then in HSE06 (450 eV) from the best of those, at Γ. Spin–orbit coupling and zero-point motion are left out. Charged cells have Kumagai and Oba's correction, and vertical levels that of Gake et al., both in our own code, with the film's dielectric constants from perturbation theory in r²SCAN, at Γ in one to three of its cells.", "known_error": "In our tests, mostly on vacancies, H and main-group guests in oxides and nitrides, a site's thermodynamic level in HSE06 moved by 0.05 eV in VASP at the same structures (root mean square), by 0.2 in a cell four times as large, and by 0.2 with 60% more starts, which moved a mean of six sites by 0.1. Most hardly moved, and a few by 1 eV or more. Those starts moved HSE06's vertical levels by 0.4 eV, and formation energies in both HSE06 and r²SCAN by 0.2, apart from two sites in Si₃N₄. Where we compared them, HSE06's gaps of such cells lay from about 1.5 eV under measured ones (SiO₂ and AlN) to about 1 over (Nb₂O₅), so whether a level near an edge is in a real film's gap isn't settled.", "check_against_measurements": "In HSE06, eleven vertical levels in amorphous oxides were 0.9 eV from measured absorption, photoemission and detrapping energies (root mean square), which misses our bar of 0.6, though an absorption also has the attraction that these leave out. The error in a change was 1.2 eV, against 2.1 for predicting none. HSE06's thermodynamic levels in two silicate glasses failed against redox potentials in melts: under 80% of pairs were in order, and changes were worse than predicting none. A melt compensates each charge and these cells don't, and the errors follow the defect's charge, by about 1 eV for each unit.", "definitions": "A level is the Fermi level at which two relaxed charges are equal in energy, whatever barrier lies between them. A vertical level keeps the atoms of its first charge, and has no attraction between electron and hole. Each method's edges are its own highest filled and lowest empty levels of the same cell with nothing added. They can be tail states, and they and the film's own traps can lie on the miscoordinated atoms that a fast quench leaves. U is the level at which a charge gains an electron less that at which it loses one. It is given only at sites where every carrier is on or beside the defect, and the spin on the Nb changes in both steps with no bond between anions made or broken, so its mean needn't be the difference of the mean levels. A carrier counts as spread if under about half of it lies in a sphere of 15 atoms' volume. So small a cell can't hold a shallow, hydrogen-like state. A state with no unpaired electron is spin-restricted. Each method has its own state of each charge, which is the lowest that it found, except that one with a spread carrier has to be 0.7 eV lower to count, and one with a carrier trapped elsewhere 0.5 eV. Charges that weren't tried can be lower, as the film itself can trap further carriers. A bond is any contact within 0.45 Å of the covalent radii's sum that no third atom bridges at over 80°. Formation energies have the Fermi level at the method's own valence edge, and exchange atoms with bcc Nb and hcp Hf. They leave out what the glass itself gained, where undoing the defect shows a gain. If the Nb held all the change, its formal valence would be the charge plus 4. An atom's spin or share is that in its Voronoi cell.", "charges_tried": ["+1", "0", "−1"], "site": "5 of 6", "place_angstrom": [0.59, 8.79, 1.26], "bonds_of_the_Hf_that_was_there_in_r2scan": "O at 2.01, O at 2.04, O at 2.06, O at 2.06, O at 2.11, O at 2.17 Å", "the_host_cells_atoms_by_number_of_bonds_in_r2scan": {"Hf": {"5": 1, "6": 17, "7": 16, "8": 1, "9": 1}, "O": {"2": 2, "3": 48, "4": 22}}, "structure_before_relaxing_made_from_the_r2scan_host": {"lattice_angstrom": [[11.121, 0.202, -0.323], [0.203, 11.042, -0.149], [-0.323, -0.149, 10.817]], "positions_angstrom": {"Hf1": [4.98, 5.27, 3.17], "Hf2": [10.66, 5.91, 9.07], "Hf3": [10.78, 9.32, 4.62], "Hf4": [8.72, 0.39, 9.89], "Hf5": [2.32, 7.56, 9.04], "Hf6": [1.1, 0.61, 3.82], "Hf7": [5.89, 2.84, 9.09], "Hf8": [9.4, 3.11, 7.99], "Hf9": [2.0, 3.44, 8.98], "Hf10": [10.93, 4.09, 4.29], "Hf11": [3.6, 10.79, 1.56], "Hf12": [7.27, 9.58, 3.83], "Hf13": [7.41, 6.51, 8.43], "Hf14": [3.95, 2.83, 0.96], "Hf15": [3.06, 3.45, 5.33], "Hf16": [5.07, 8.08, 0.46], "Hf17": [4.77, 7.04, 6.09], "Hf18": [9.9, 5.91, 1.85], "Hf19": [1.32, 6.04, 6.31], "Hf20": [1.15, 1.34, 0.29], "Hf21": [9.69, 2.65, 1.61], "Hf22": [2.74, 8.35, 3.7], "Hf23": [10.43, 8.99, 8.41], "Hf24": [6.66, 0.23, 1.15], "Hf25": [2.11, 5.66, 0.87], "Hf26": [8.87, 1.4, 5.24], "Hf27": [3.83, 10.67, 5.91], "Hf28": [0.79, 0.04, 7.75], "Hf29": [7.2, 9.42, 6.94], "Hf30": [5.41, 1.33, 4.02], "Hf31": [8.52, 8.48, 0.38], "Hf32": [6.93, 5.32, 0.62], "Hf33": [4.43, 10.72, 9.2], "Hf34": [6.43, 3.91, 5.71], "Hf35": [8.18, 6.65, 5.09], "O36": [8.67, 4.35, 1.07], "O37": [10.14, 7.97, 1.64], "O38": [5.57, 1.1, 10.1], "O39": [9.6, 5.77, 3.84], "O40": [1.12, 7.64, 5.08], "O41": [0.56, 7.69, 10.29], "O42": [5.56, 6.47, 1.66], "O43": [5.19, 10.17, 0.38], "O44": [9.01, 8.42, 4.2], "O45": [1.25, 2.38, 4.8], "O46": [3.94, 3.25, 9.78], "O47": [5.96, 7.8, 7.59], "O48": [0.91, 9.47, 3.23], "O49": [6.46, 4.76, 9.46], "O50": [1.7, 5.43, 9.55], "O51": [2.92, 0.15, 7.9], "O52": [0.31, 6.98, 7.92], "O53": [10.58, -0.02, 9.11], "O54": [3.12, 10.57, 3.61], "O55": [3.07, 6.75, 7.3], "O56": [9.07, 7.45, 9.44], "O57": [3.5, 6.95, 0.02], "O58": [9.49, 2.67, 3.74], "O59": [3.82, 1.52, 5.39], "O60": [0.0, 3.83, 8.78], "O61": [4.81, 3.33, 3.99], "O62": [5.56, 10.47, 4.6], "O63": [1.73, 7.18, 2.15], "O64": [0.06, 5.55, 0.54], "O65": [4.97, 1.23, 2.02], "O66": [7.13, 9.21, 1.81], "O67": [4.55, 5.03, 5.66], "O68": [10.21, 1.58, 6.78], "O69": [8.44, 3.38, 6.28], "O70": [6.57, 8.01, 5.03], "O71": [6.51, 7.24, 10.26], "O72": [10.36, 2.31, -0.39], "O73": [5.53, 10.49, 7.42], "O74": [10.8, 5.14, 6.0], "O75": [7.87, 2.03, 8.84], "O76": [2.0, 3.34, 0.27], "O77": [7.16, 0.42, 3.14], "O78": [8.53, 7.67, 6.91], "O79": [7.39, 10.06, 10.35], "O80": [1.75, 4.89, 4.66], "O81": [3.7, 8.69, 5.56], "O82": [8.36, -1.0, 8.35], "O83": [6.99, 5.67, 6.59], "O84": [2.42, 1.56, 2.18], "O85": [3.38, 4.58, 2.01], "O86": [4.05, 6.82, 4.01], "O87": [1.18, 1.61, 9.02], "O88": [6.84, 5.29, 4.09], "O89": [5.77, 3.83, 1.31], "O90": [3.92, 8.78, 2.04], "O91": [2.39, 3.99, 7.09], "O92": [8.87, 5.04, 8.53], "O93": [8.27, 1.39, 0.86], "O94": [10.12, 9.84, -0.04], "O95": [8.08, 10.58, 5.48], "O96": [11.11, 1.24, 1.8], "O97": [1.44, 9.28, 8.47], "O98": [1.82, 10.35, 0.72], "O99": [5.49, 3.0, 7.24], "O100": [10.67, 9.74, 6.53], "O101": [1.69, 10.79, 5.66], "O102": [6.91, 2.06, 5.01], "O103": [10.45, 11.26, 4.11], "O104": [3.31, 0.96, -0.1], "O105": [8.13, 6.72, 1.45], "O106": [3.96, 8.71, 9.39], "O107": [11.02, 4.19, 2.27], "Nb108": [0.59, 8.79, 1.26]}}, "gap_in_hse06_ev": 5.72, "gap_in_r2scan_ev": 4.56, "levels": [{"charges": "+1/0", "above_valence_edge_in_hse06_ev": 3.91, "below_conduction_edge_in_hse06_ev": 1.81, "above_valence_edge_in_r2scan_ev": 3.25}, {"charges": "0/−1", "above_valence_edge_in_hse06_ev": 4.52, "below_conduction_edge_in_hse06_ev": 1.19, "above_valence_edge_in_r2scan_ev": 3.72}], "vertical_levels": [{"from_charge": "+1", "to_charge": "0", "above_valence_edge_in_hse06_ev": 5.01, "below_conduction_edge_in_hse06_ev": 0.71}, {"from_charge": "0", "to_charge": "+1", "above_valence_edge_in_hse06_ev": 2.75, "below_conduction_edge_in_hse06_ev": 2.96}, {"from_charge": "0", "to_charge": "−1", "above_valence_edge_in_hse06_ev": 5.43, "below_conduction_edge_in_hse06_ev": 0.28}, {"from_charge": "−1", "to_charge": "0", "above_valence_edge_in_hse06_ev": 3.58, "below_conduction_edge_in_hse06_ev": 2.14}], "u_by_charge_in_hse06_ev": {"0": 0.62}, "states_in_hse06": [{"charge": "+1", "unpaired_electrons": 0, "lowest_of_the_charges_tried_at_fermi_levels": "below 3.91 eV", "formation_energy_in_r2scan_ev": 0.03, "correction_included_in_hse06_ev": -0.02, "bonds_of_the_added_Nb": "O at 1.91, O at 1.93, O at 1.95, O at 1.97, O at 2.04, O at 2.11 Å", "unpaired_electrons_tried_in_either_method": [0], "starts": {"HSE06": 1, "r²SCAN": 6}, "largest_force_ev_per_angstrom": 0.03, "relaxed_positions_of_atoms_that_moved_over_0.15_angstrom": {"Hf23": [10.38, 8.95, 8.26], "O94": [10.15, 9.91, 0.21]}}, {"charge": "0", "unpaired_electrons": 1, "carriers": "on or beside the defect", "lowest_of_the_charges_tried_at_fermi_levels": "above 3.91 eV and below 4.52 eV", "formation_energy_in_r2scan_ev": 3.28, "bonds_of_the_added_Nb": "O at 1.94, O at 1.98, O at 2.01, O at 2.10, O at 2.12, O at 2.17 Å", "atoms_with_most_spin": [{"atom": "Nb108", "spin": 0.74}], "unpaired_electrons_tried_in_either_method": [1], "starts": {"HSE06": 1, "r²SCAN": 9}, "largest_force_ev_per_angstrom": 0.018, "relaxed_positions_of_atoms_that_moved_over_0.15_angstrom": {"Hf7": [5.9, 2.87, 9.24], "O46": [3.87, 3.13, 9.65], "O85": [3.54, 4.54, 1.91], "O89": [5.9, 3.62, 0.77]}}, {"charge": "−1", "unpaired_electrons": 2, "carriers": "on or beside the defect", "lowest_of_the_charges_tried_at_fermi_levels": "above 4.52 eV", "formation_energy_in_r2scan_ev": 7.0, "correction_included_in_hse06_ev": 0.17, "bonds_of_the_added_Nb": "O at 1.99, O at 2.05, O at 2.05, O at 2.18, O at 2.19, O at 2.20 Å", "atoms_with_most_spin": [{"atom": "Nb108", "spin": 1.32}], "other_minima": [{"uncorrected_energy_over_this_in_hse06_ev": 0.21, "unpaired_electrons": 0}], "unpaired_electrons_tried_in_either_method": [0, 2], "starts": {"HSE06": 2, "r²SCAN": 12}, "largest_force_ev_per_angstrom": 0.016, "relaxed_positions_of_atoms_that_moved_over_0.15_angstrom": {"Hf7": [5.91, 2.87, 9.24], "O46": [3.89, 3.14, 9.65], "O85": [3.55, 4.54, 1.91], "O89": [5.91, 3.61, 0.75], "O90": [4.05, 8.75, 2.1]}}]}